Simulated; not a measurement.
{"formula": "ZrNbAu2Ge4", "space_group": "P4mm", "property": "Mössbauer parameters", "of": {"nucleus": "197Au"}, "method": {"name": "r²SCAN", "program": "dft", "known_error": "Those of linear gold(I) were 11 to 38% too small, and those of square-planar gold(III) up to 1.9 mm/s off, most of all where the measured one is near zero."}, "notes": ["Spin–orbit coupling is left out, which can move the gradients at and beside Au. In our tests it moved some heavy elements' by next to nothing, and Bi's in Bi₂Se₃ by over half."], "structure": {"cell": {"a": 3.827, "c": 9.604}, "sites": [["Zr", "1a", 0, 0, 0], ["Nb", "1b", 0.5, 0.5, 0.4372], ["Au", "2c", 0.5, 0, 0.7175], ["Ge", "1a", 0, 0, 0.5114], ["Ge", "1b", 0.5, 0.5, 0.9256], ["Ge", "2c", 0.5, 0, 0.2264]], "relaxed_in": "r²SCAN", "starting_structure": "a calculated one from the Open Quantum Materials Database"}, "values": {"sites": {"Au": {"isomer_shift_mm_per_s": null, "quadrupole_splitting_mm_per_s": 1.46, "Vzz_1e21_V_per_m2": 13.8, "asymmetry": 0.0, "Vzz_axis": "along c"}}}, "ground_state": {"method": "r²SCAN", "program": "dft", "energy_above_hull_meV_per_atom": 109, "magnetic_order": "none"}, "notes_on_the_results": {"notes": ["The parameters are for atoms at rest. Velocities are for the γ ray of 77.3 keV. The splitting has the sign of eQVzz, for the ground level's tabulated quadrupole moment Q of +547 mb (Stone, IAEA, INDC(NDS)-0833, 2021).", "At Au the isomer shift comes out as +0.84 mm/s.", "By Löwdin's projections in the DFT code, Au's d orbitals hold 9.65 electrons, and dxy + dx²−y² − (dxz + dyz)/2 − dz² is +0.02, with z along the axis of Vzz. These counts move charge from anions to cations, so they compare only between sites with like neighbours, and to about 0.03 electron. A positive imbalance makes Vzz more positive, but uneven p orbitals, which aren't counted, often outweigh it.", "The isomer shift is against a source in Pt, from the density at the nucleus by a straight line that is fitted to the measured shifts of 12 sites. It misses those by nearly a fifth of their range, so the shift isn't given as a value."]}, "run_times": {"this_property": ["r²SCAN single point with electric field gradients (8 atoms, 2,700 k-points): 2.0 min on 4 vCPUs (Intel Xeon).", "r²SCAN single point with electric field gradients on a coarser k-mesh as a check (8 atoms, 1,296 k-points): 43 s on 4 vCPUs (Intel Xeon).", "r²SCAN single point (8 atoms, 648 k-points): 58 s on 4 vCPUs (Intel Xeon).", "Together these used 15 vCPU-minutes."]}}